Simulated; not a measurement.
{"formula": "Ba2Ge", "space_group": "Pnma", "property": "surface energy and band edges", "of": {"face": "(0 0 1)", "termination": "Ba, with Ge at 0.74 Å beneath it as cut"}, "method": {"name": "r²SCAN on a slab, with HSE06 for the band edges that are marked so", "program": "dft", "known_error": "In our tests on ten faces, ionisation energies were on average 0.4 eV off in HSE06 and 0.8 in r²SCAN, and up to 1.1 and 1.7 too low (MgO), and seven faces' affinities 0.3 and 0.4 eV off on average, and up to 0.9 and 1.2; the surface energy is untested."}, "notes": ["The band edges given are the crystal's own.", "The surface stress is rough: in our test on one face of a metal, it went from 0.8 to 1.9 N/m with the mesh and the thickness.", "The cut breaks 13.0 Ba–Ba (3.93 to 4.33 Å) and 4.3 Ba–Ge (3.33 Å) bonds per nm², besides 8.7 Ba–Ge (4.10 Å) contacts, for the two new faces together.", "The Ba–Ba pairs were taken for bonds by their distances alone. Here those atoms are at most weakly bonded to each other, so those pairs are better read as contacts.", "The slab is bare and stoichiometric. A learned potential (PET-OMat) chose its cut and starting positions, from which r²SCAN relaxed it, with its middle held. A reconstruction may have been missed."], "caution": "Some of these results are doubtful; see the notes after them.", "values": {"surface_energy_J_per_m2": 0.44, "ionisation_energy_eV": 1.95, "electron_affinity_eV": 1.77, "ionisation_energy_hse06_eV": 1.97, "electron_affinity_hse06_eV": 1.66, "work_function_eV": 1.94, "gap_at_face_eV": 0.0, "tensile_surface_stress_averaged_over_directions_N_per_m": 0.3, "outer_atoms_move_out_from_slab_middle_A": {"Ba": -0.02}}, "structure": {"cell": {"a": 8.485, "b": 5.443, "c": 10.143}, "sites": [["Ba", "4c", 0.0173, 0.25, 0.1716], ["Ba", "4c", 0.1466, 0.25, 0.5846], ["Ge", "4c", 0.2491, 0.25, 0.9017]], "relaxed_in": "r²SCAN", "starting_structure": "a measured one from the Crystallography Open Database", "slab": {"atoms": 36, "thickness_A": 30.4, "surface_cell": {"a": 5.44, "b": 8.49, "gamma": 90.0}}}, "ground_state": {"method": "r²SCAN", "program": "dft", "energy_above_hull_meV_per_atom": 0, "magnetic_order": "none"}, "notes_on_the_results": {"notes": ["The face has states of its own at the Fermi level. Moments or a larger reconstruction could open a gap and lower the energy.", "HSE06 was run on a mesh that is coarse for a slab with no gap, so its band edges are less sure.", "The remaining notes are on the crystal's structure and ground state.", "In r²SCAN, a gap as narrow as this crystal's is often half the real one, or less."]}, "run_times": {"this_property": ["The learned potential PET-OMat, first guess at the structure, which DFT may not use (12 atoms): 7 s on 4 vCPUs (Intel Xeon).", "The learned potential PET-OMat, screening and relaxations of candidate slabs, 3 runs (at most 128 atoms): from 45 s (1 face) to 4.2 min (13 faces) on 16 vCPUs (AMD EPYC), summing to 5.8 min.", "r²SCAN relaxation in a fixed cell, 10 runs (cell with vacuum): from 24 s (24 atoms, 9 k-points, 5 steps) to 76 s (36 atoms, 28 k-points, 5 steps) on 16 vCPUs (AMD EPYC), summing to 6.7 min.", "r²SCAN single point, 10 runs: from 18 s (12 atoms, 490 k-points) to 1.9 min (36 atoms, 70 k-points, cell with vacuum) on 16 vCPUs (AMD EPYC), summing to 7.0 min.", "r²SCAN single point, 7 runs: from 24 s (12 atoms, 84 k-points) to 65 s (24 atoms, 12 k-points, cell with vacuum) on 4 vCPUs (AMD EPYC), summing to 4.5 min.", "r²SCAN single point with band energies, 4 runs (36 atoms, cell with vacuum): from 52 s (18 k-points, bands at 18 k-points) to 2.2 min (70 k-points, bands at 22 k-points) on 16 vCPUs (AMD EPYC), summing to 5.4 min.", "r²SCAN single point with band energies, 2 runs (12 atoms, bands at 1 k-point): 16 s (32 k-points) and 17 s (54 k-points) on 4 vCPUs (AMD EPYC).", "HSE06 single point with band energies, 2 runs (12 atoms, 32 k-points): 18 s (bands at 2 k-points) and 59 s (bands at 4 k-points) on 32 vCPUs.", "HSE06 single point, 4 runs (24 atoms, cell with vacuum): from 6.7 min (4 k-points) to 17 min (12 k-points) on 16 vCPUs (AMD EPYC), summing to 49 min.", "Together these used 21 vCPU-hours.", "These runs were for 4 cuts of its faces together."]}}